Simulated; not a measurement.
{"formula": "Bi2Sn2O7", "space_group": "Cc", "property": "refractive index and optical absorption", "method": {"name": "r²SCAN with spin–orbit coupling, by independent particles, with the shift that would give HSE06's gap without the coupling, and without excitons, local fields or phonons", "program": "dft", "known_error": "In our tests it missed 15 measured gaps of compounds of Tl, Pb or Bi by 0.4 eV on average, mostly too low, and eight refractive indices were 4% too high."}, "notes": ["Each transition is smeared by 0.1 eV, which limits how well an onset is placed.", "The remaining notes are on the crystal's structure and ground state.", "With spin–orbit coupling a gap in r²SCAN is usually too narrow, so it needn't be nearer the real one than the gap without."], "caution": "The crystal's structure or ground state is in some doubt; see the notes after the results.", "structure": {"cell": {"a": 13.201, "b": 7.563, "c": 13.179, "beta": 110.02}, "sites": [["Bi", "4a", 0, 0.0159, 0], ["Bi", "4a", 0.0426, 0.4739, 0.5024], ["Bi", "4a", 0.0578, 0.2458, 0.7663], ["Bi", "4a", 0.2814, 0.2075, 0.0367], ["Sn", "4a", 0.0277, 0.2474, 0.2673], ["Sn", "4a", 0.2762, 0.4955, 0.264], ["Sn", "4a", 0.2803, 0.251, 0.5205], ["Sn", "4a", 0.2811, -0.0007, 0.774], ["O", "4a", 0.1068, 0.2453, 0.9463], ["O", "4a", 0.1136, 0.4563, 0.2354], ["O", "4a", 0.1172, 0.2617, 0.432], ["O", "4a", 0.1174, 0.0389, 0.2416], ["O", "4a", 0.234, 0.2527, 0.7969], ["O", "4a", 0.2337, 0.4495, 0.6019], ["O", "4a", 0.2518, 0.045, 0.61], ["O", "4a", 0.3063, 0.2464, 0.223], ["O", "4a", 0.313, 0.0405, 0.4368], ["O", "4a", 0.323, 0.4377, 0.4277], ["O", "4a", 0.4397, 0.4476, 0.8131], ["O", "4a", 0.4408, 0.2738, 0.6073], ["O", "4a", 0.4425, 0.0571, 0.8162], ["O", "4a", 0.4777, 0.2552, 0.0673]], "relaxed_in": "r²SCAN", "starting_structure": "a calculated one from the Open Quantum Materials Database"}, "values": {"refractive_index_at_long_wavelengths": 2.23, "electronic_permittivity": 4.97, "refractive_index_at_589_nm": 2.32, "refractive_index_at_589_nm_by_polarisation": {"along a": 2.3, "along b": 2.32, "perpendicular to the ab plane": 2.34}, "birefringence_at_long_wavelengths": 0.028, "birefringence_at_589_nm": 0.032, "abbe_number": 18, "onset_of_direct_absorption_at_1_per_μm_eV": 3.62, "onset_above_band_gap_eV": 0.27, "onset_of_direct_absorption_at_10_per_μm_eV": 3.88, "direct_absorption_at_589_nm_per_μm": 0, "efficiency_of_an_ideal_solar_cell_0.5_μm_thick_by_direct_absorption_percent": 1.0}, "ground_state": {"method": "r²SCAN", "program": "dft", "energy_above_hull_meV_per_atom": 0, "magnetic_order": "none"}, "notes_on_the_results": {"notes": ["Every transition is moved up by 0.66 eV, which without the coupling would make the least direct gap 3.78 eV, as in HSE06. The coupling narrows r²SCAN's least direct gap by 0.39 eV, to 2.73 eV, which the shift makes 3.38 eV. It narrows r²SCAN's band gap by 0.39 eV, and the same change turns the 3.75 eV in HSE06 into 3.36 eV.", "Some polarisation reaches 1 per μm at 3.54 eV, and at 3.72 eV all of them do, a spread of 0.17 eV. The first polarisation lies at 4° from a and the last nearly perpendicular to the ab plane, 88° apart.", "Up to 10 eV, the mean ε₂, smoothed, has peaks of 5.4 at 4.8 eV, 5.6 at 6.1 eV and 5.4 at 7.3 eV.", "Without the coupling, by the same functional and shift, absorption would reach 1 per μm at 4.06 eV, which is 0.31 eV above its band gap of 3.75 eV; the spread between polarisations would be 0.19 eV; the index at 589 nm would be 2.26; the Abbe number would be 22.7; a film's efficiency would be 0.1%.", "The remaining notes are on the crystal's structure and ground state.", "Learned potentials relaxed some other structures of this formula and put them higher, and DFT didn't calculate them, so one may still be lower.", "The ground state's band edges weren't searched for again with spin–orbit coupling, so its gap with that may be too wide.", "Without spin–orbit coupling, a wide gap in r²SCAN of an oxide of Bi is typically within about 10% of the measured edge of absorption."]}, "run_times": {"this_property": ["r²SCAN single point (44 atoms, 18 k-points): 16 s on 16 vCPUs (AMD EPYC).", "HSE06 single point with band energies (44 atoms, 15 k-points, bands at 5 k-points): 80 s on 32 vCPUs (AMD EPYC).", "r²SCAN+SOC single point with band energies (44 atoms, 18 k-points, with a search for the band edges over many further k-points): 77 s on 16 vCPUs (AMD EPYC).", "r²SCAN+SOC single point with independent-particle optics (44 atoms, 24 k-points, 192-point k-mesh for the optics, 264 empty bands): 90 min on 32 vCPUs (AMD EPYC).", "r²SCAN single point with independent-particle optics, 2 runs (44 atoms, 132 empty bands): 10 min (24 k-points, 192-point k-mesh for the optics) and 16 min (30 k-points) on 16 vCPUs (AMD EPYC).", "Together these used 56 vCPU-hours."]}}